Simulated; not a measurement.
{"formula": "NiFe2Ti3(PO4)6", "space_group": "P1", "property": "band gap and magnetic moments under pressure", "method": {"name": "r²SCAN+U (U = 2.4 eV on Ni, 2.5 eV on Fe and 1.4 eV on Ti), from cells of slightly less and more volume with the shape and atoms relaxed, at 0 K", "program": "dft", "known_error": "In our tests of r²SCAN on nine mostly stiff crystals without moments, the gap's dE/d ln V was on average 1.0 eV from the measured one and its dE/dP 7 meV per GPa, though a soft crystal's error per GPa can be many times that, and those tests say nothing of a magnet's slopes."}, "notes": ["The remaining notes are on the crystal's structure and ground state.", "In our tests on oxides, the gap in r²SCAN with a U missed measured ones by 0.5 eV on average, and was about as often too wide as too narrow.", "r²SCAN+U can choose the wrong magnetic order, or give one to a crystal that really has none.", "With a U, an order of the d orbitals can distort a crystal far more than it really does."], "caution": "Some of these results are doubtful; see the notes after them.", "structure": {"cell": {"a": 8.447, "b": 8.457, "c": 8.495, "alpha": 60.8, "beta": 60.77, "gamma": 60.93}, "sites": [["Ni", "1a", 0, 0, 0], ["Fe", "1a", 0.1383, 0.1367, 0.1398], ["Fe", "1a", 0.6386, 0.6394, 0.6402], ["Ti", "1a", 0.2832, 0.2815, 0.2845], ["Ti", "1a", 0.4967, 0.4949, 0.4957], ["Ti", "1a", 0.7851, 0.7857, 0.7881], ["P", "1a", 0.0958, 0.6821, 0.3935], ["P", "1a", 0.1859, 0.5987, 0.8945], ["P", "1a", 0.3919, 0.0956, 0.6844], ["P", "1a", 0.6005, 0.8929, 0.187], ["P", "1a", 0.6828, 0.3922, 0.0957], ["P", "1a", 0.8932, 0.1852, 0.6004], ["O", "1a", 0.0222, 0.6445, 0.8279], ["O", "1a", 0.0564, 0.1927, 0.404], ["O", "1a", 0.0957, 0.8743, 0.2372], ["O", "1a", 0.1409, 0.5203, 0.3274], ["O", "1a", 0.1573, 0.7519, 0.9532], ["O", "1a", 0.1937, 0.4, 0.055], ["O", "1a", 0.2327, 0.0947, 0.8738], ["O", "1a", 0.2505, 0.6215, 0.4761], ["O", "1a", 0.3301, 0.1408, 0.5197], ["O", "1a", 0.3839, 0.5693, 0.7323], ["O", "1a", 0.402, 0.053, 0.1969], ["O", "1a", 0.4731, 0.251, 0.6266], ["O", "1a", 0.5207, 0.3271, 0.1381], ["O", "1a", 0.5525, 0.899, 0.7], ["O", "1a", 0.5693, 0.7292, 0.3819], ["O", "1a", 0.6212, 0.471, 0.2533], ["O", "1a", 0.6471, 0.8289, 0.0219], ["O", "1a", 0.6945, 0.5562, 0.9018], ["O", "1a", 0.7328, 0.3827, 0.5662], ["O", "1a", 0.7543, 0.9496, 0.1615], ["O", "1a", 0.8281, 0.021, 0.6444], ["O", "1a", 0.8754, 0.2372, 0.0911], ["O", "1a", 0.898, 0.6953, 0.5537], ["O", "1a", 0.9485, 0.1573, 0.7552]], "relaxed_in": "r²SCAN+U (U = 2.4 eV on Ni, 2.5 eV on Fe and 1.4 eV on Ti)", "starting_structure": "a calculated one from the Materials Project"}, "values": {"gap_slope_with_pressure_meV_per_GPa": null, "gap_slope_with_log_volume_eV": null, "least_direct_gap_slope_with_log_volume_eV": null, "log_moment_slope_with_log_volume": null, "hydrostatic_bulk_modulus_GPa": null}, "ground_state": {"method": "r²SCAN+U", "program": "dft", "energy_above_hull_meV_per_atom": 18, "band_gap_eV": 1.81, "magnetic_order": "ferrimagnetic", "kind_of_order_is_decided_in_this_method": false}, "notes_on_the_results": {"notes": ["Under pressure the cell has a strain that costs next to nothing, so no slope is given.", "Its elastic constants didn't settle whether the structure is mechanically stable, and these results are for it with its symmetry kept.", "The remaining notes are on the crystal's structure and ground state.", "The crystal's structure is within 0.1 Å of space group R3.", "The crystal's relaxation began in space group R3 with 36 atoms in the primitive cell, and didn't keep that symmetry.", "The magnetic order is undecided, since the lowest states are too close to rank with confidence."]}, "run_times": {"this_property": ["r²SCAN+U relaxation in a fixed cell, 7 runs (36 atoms, 108 k-points, spin-polarised): from 7.9 min (4 steps) to 60 min (21 steps) on 16 vCPUs (AMD EPYC), summing to 2.6 h."]}}